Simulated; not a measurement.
{"formula": "TaRh3Ga2", "space_group": "P4/mmm", "property": "relaxed structure and formation energy", "method": {"name": "r²SCAN", "program": "dft", "known_error": "On alloys and other crystals with few anions or none in our tests, it missed measured formation enthalpies by 0.05 eV per atom and volumes by 1.5% on average. Its competing phases and elements may have used any of our builds. Put on one zero, their energies agreed within 0.13 meV per atom in nine of ten, but about one magnetic run in fifty ended in another state."}, "notes": ["A learned potential took the relaxation's first steps, and DFT finished it. No distortion of lower symmetry was looked for, except any that an order of spins or orbitals brings, so the crystal may be unstable against one.", "The values with spin–orbit coupling rest on a further run, with no atom moved. All the others leave it out.", "The hull is built from a list of measured and predicted phases of these elements, in the same method. Most of those were relaxed by a learned potential and then loosely by DFT, which in a few left the potential's cell as it was.", "In our tests the cohesive energies of 22 transition metals missed by 0.4 eV per atom on average, and a compound carries its elements' errors in proportion.", "The states at the Fermi level are averaged over about 0.1 eV.", "A label such as Rh1 counts that element's sites, in the structure's order.", "The formation energy is relative to bcc Ta, fcc Rh and α-Ga.", "Our list of phases has no other structure of this formula, so none was compared."], "structure": {"cell": {"a": 2.907, "c": 10.064}, "sites": [["Ta", "1a", 0, 0, 0], ["Rh", "1d", 0.5, 0.5, 0.5], ["Rh", "2h", 0.5, 0.5, 0.189], ["Ga", "2g", 0, 0, 0.3424]], "relaxed_in": "r²SCAN", "before_relaxation": {"source": "a calculated one from the Alexandria database", "space_group": "P4/mmm", "cell": {"a": 2.932, "c": 10.18}, "sites": [["Ta", "1a", 0, 0, 0], ["Rh", "1d", 0.5, 0.5, 0.5], ["Rh", "2h", 0.5, 0.5, 0.1872], ["Ga", "2g", 0, 0, 0.3417]]}}, "values": {"formation_energy_eV_per_atom": -0.7, "energy_above_hull_meV_per_atom": 20, "cohesive_energy_eV_per_atom": 5.69, "band_gap_eV": 0.0, "states_at_fermi_level_per_eV_per_atom": 0.31, "unenhanced_sommerfeld_coefficient_mJ_per_K2_per_mol_of_atoms": 0.72, "density_g_per_cm3": 12.28, "volume_Å3_per_atom": 14.17, "magnetic_order": "none", "formation_energy_with_spin_orbit_eV_per_atom": -0.698, "band_gap_with_spin_orbit_eV": 0.0, "states_at_fermi_level_with_spin_orbit_per_eV_per_atom": 0.31, "dimensions_of_bonding": 3, "is_polar": false, "nearest_neighbours_Å": {"Rh–Ga": 2.57, "Ta–Rh": 2.8}, "neighbours": {"Ta": "8 Rh at 2.80 Å and 4 Ta at 2.91 Å [cuboctahedron]", "Rh1": "8 Ga at 2.60 Å and 6 Rh (4 at 2.91 and 2 at 3.13 Å)", "Rh2": "4 Ga at 2.57 Å, 4 Ta at 2.80 Å and 5 Rh (4 at 2.91 and 1 at 3.13 Å)", "Ga": "8 Rh (4 at 2.57 and 4 at 2.60 Å) and 4 Ga at 2.91 Å"}, "shortest_distances_of_other_pairs_Å": {"Ta–Ga": 3.45}, "lowest_mixture_of_other_formulas": [{"formula": "Rh2TaGa", "space_group": "I4/mmm", "share_of_atoms": 0.667, "formation_energy_eV_per_atom": -0.717, "structure_is_from": "OQMD"}, {"formula": "RhGa", "space_group": "Pm-3m", "share_of_atoms": 0.333, "formation_energy_eV_per_atom": -0.727, "structure_is_from": "the Materials Project"}], "energy_above_that_mixture_meV_per_atom": 20}, "notes_on_the_results": {"notes": ["The relaxed crystal is itself among the listed phases, one from Alexandria.", "No lower state came from starting with parallel or opposed spins. The first, coarse run had moments, which died in the relaxation."]}, "run_times": {"relaxation_and_ground_state": ["The learned potential PET-MAD, first guess at the structure, which DFT may not use (6 atoms): 15 s on 4 vCPUs (AMD EPYC).", "r²SCAN single point, 11 runs: from 5 s (6 atoms, 400 k-points, light settings) to 16 s (12 atoms, 200 k-points, spin-polarised, light settings) on 4 vCPUs, summing to 2.0 min.", "r²SCAN relaxation, 3 runs (6 atoms): from 8 s to 10 s (both of those: 486 k-points, spin-polarised, 5 steps) on 16 vCPUs (AMD EPYC), summing to 26 s.", "r²SCAN single point with band energies (6 atoms, 512 k-points, bands at 256 k-points): 19 s on 4 vCPUs (AMD EPYC).", "r²SCAN single point with density of states (6 atoms, 200 k-points, 1,600-point k-mesh for the density of states): 16 s on 4 vCPUs (AMD EPYC).", "r²SCAN+SOC single point with density of states (6 atoms, 200 k-points, 1,600-point k-mesh for the density of states): 15 s on 16 vCPUs (AMD EPYC).", "Together these used 22 vCPU-minutes."]}}